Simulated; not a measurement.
{"formula": "BaCaAsI", "space_group": "R3m", "property": "band gap", "method": {"name": "HSE06, without phonons or spin–orbit coupling, but for the values that name the coupling", "program": "dft", "known_error": "In our tests on 150 semiconductors to which it gave 1 to 4 eV, HSE06 missed the measured gap by 0.3 eV on average, and was up to about 1 eV too narrow in ionic ones."}, "notes": ["The change that spin–orbit coupling makes to the gap is from HSE06 made self-consistent with it.", "In our tests on 16 gaps under 4 eV, HSE06 with the coupling was 0.2 eV narrower than measured on average, and it can be 1 eV narrower in an ionic crystal.", "Coordinates of k are in the reciprocal axes of the conventional cell."], "structure": {"cell": {"a": 4.575, "c": 23.561}, "sites": [["Ba", "3a", 0, 0, 0], ["Ca", "3a", 0, 0, 0.4667], ["As", "3a", 0, 0, 0.7425], ["I", "3a", 0, 0, 0.2261]], "relaxed_in": "r²SCAN+rVV10", "starting_structure": "a calculated one from the Open Quantum Materials Database"}, "values": {"band_gap_eV": 1.97, "gap_type": "indirect", "valence_top_at": "Γ", "conduction_bottom_at": "zone-boundary point k = (0, 0.5, 1)", "least_direct_gap_eV": 2.15, "least_direct_gap_at": "zone-boundary point k = (0, 0.5, 1)", "band_gap_with_spin_orbit_eV": 1.88, "least_direct_gap_with_spin_orbit_eV": 2.12}, "ground_state": {"method": "r²SCAN+rVV10", "program": "dft", "energy_above_hull_meV_per_atom": 25, "band_gap_eV": 1.58, "band_gap_with_spin_orbit_eV": 1.5, "magnetic_order": "none"}, "run_times": {"this_property": ["HSE06 single point with band energies (4 atoms, 64 k-points, bands at 3 k-points): 35 s on 16 vCPUs (AMD EPYC).", "HSE06 single point (4 atoms, 32 k-points): 5 s on 16 vCPUs (Intel Xeon).", "HSE06+SOC single point (4 atoms, 32 k-points): 46 s on 16 vCPUs (Intel Xeon).", "Together these used 23 vCPU-minutes."]}}